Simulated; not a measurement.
{"formula": "C5H9Cl5MoNO2", "space_group": "P2_1", "property": "effective masses", "method": {"name": "r²SCAN+rVV10 without spin–orbit coupling or phonons, as the bare bands' conductivity masses, averaged over each edge's carriers at 300 K", "program": "The DFT code and BoltzTraP2 26.3.1", "known_error": "We have no test on magnets or on crystals of molecules or on bands as narrow as its electrons' and holes', whose masses depend strongly on the functional, and whose real carriers often hop as small polarons."}, "notes": ["A carrier's mass is the harmonic mean over directions.", "The distance to the next band is the least at one k-point, among the states within 0.1 eV of the edge.", "A density-of-states mass is that of one band with both spins which would hold as many carriers.", "The moments are held in their order, which a real crystal may have lost at 300 K. Another order, even of nearly the same energy, can halve or double a heavy mass.", "Values are capped at 50 mₑ. A heavier mass is only rough, and the interpolation's noise can make it far too light.", "Coordinates of k are in the reciprocal axes of the conventional cell.", "The remaining notes are on the crystal's structure and ground state.", "Without a U, the gap in r²SCAN+rVV10 of a compound with moments on an open d shell can be several times too narrow.", "r²SCAN+rVV10 can choose the wrong magnetic order, or give one to a crystal that really has none."], "caution": "Some of these results are doubtful; see the notes after them.", "structure": {"cell": {"a": 7.994, "b": 6.532, "c": 11.443, "beta": 96.25}, "sites": [["N", "2a", 0.1427, 0.0051, 0.2106], ["H", "2a", 0.0391, 0.8751, 0.6475], ["H", "2a", 0.049, 0.298, 0.1606], ["H", "2a", 0.0664, 0.6129, 0.6161], ["H", "2a", 0.0853, 0.8644, 0.1987], ["H", "2a", 0.1085, 0.6071, 0.8304], ["H", "2a", 0.2146, 0.0245, 0.142], ["H", "2a", 0.2176, 0.1918, 0.4831], ["H", "2a", 0.2667, 0.3353, 0.3604], ["H", "2a", 0.3849, 0.0113, 0.3103], ["Mo", "2a", 0.3825, 0.0802, 0.8563], ["C", "2a", 0.009, 0.1696, 0.2114], ["C", "2a", 0.01, 0.222, 0.3407], ["C", "2a", 0.1955, 0.2045, 0.3878], ["C", "2a", 0.2162, 0.8246, 0.3968], ["C", "2a", 0.2529, 0.011, 0.3262], ["O", "2a", 0.0949, 0.7187, 0.3805], ["O", "2a", 0.3223, 0.8577, 0.7979], ["Cl", "2a", 0.1294, 0.1899, 0.9296], ["Cl", "2a", 0.3239, 0.3108, 0.7009], ["Cl", "2a", 0.3311, 0.5714, 0.1784], ["Cl", "2a", 0.3705, 0.7875, 0.5178], ["Cl", "2a", 0.478, 1.0057, 0.0559]], "relaxed_in": "r²SCAN+rVV10", "starting_structure": "a measured one from the Crystallography Open Database"}, "values": {"electron_mass_mₑ": "over 50", "electron_masses_by_direction_mₑ": {"at 3° from a": "over 50", "along b": "over 50", "at 3° from the normal to the ab plane": "over 50"}, "electron_density_of_states_mass_mₑ": 17, "effective_density_of_conduction_states_at_300_K_per_cm3": 1.7e+21, "conduction_bottom_at": "near k = (0.25, 0, 0.28)", "distance_to_the_next_conduction_band_of_its_spin_eV": 0.0, "distance_to_the_conduction_bottom_of_the_other_spin_eV": 0.29, "hole_mass_mₑ": "over 50", "hole_masses_by_direction_mₑ": {"along a": "over 50", "along b": "over 50", "normal to the ab plane": "over 50"}, "hole_density_of_states_mass_mₑ": 20, "effective_density_of_valence_states_at_300_K_per_cm3": 2.3e+21, "valence_top_at": "zone-boundary point k = (0.5, 0, −0.5)", "distance_to_the_next_valence_band_of_its_spin_eV": 0.0, "distance_to_the_valence_top_of_the_other_spin_eV": 1.33}, "ground_state": {"method": "r²SCAN+rVV10", "program": "dft", "energy_above_hull_meV_per_atom": 144, "magnetic_order": "ferromagnetic", "kind_of_order_is_decided_in_this_method": false}, "notes_on_the_results": {"notes": ["Electrons, whose edge lies at a point near k = (0.25, 0, 0.28): 130 mₑ at 3° from a, 180 along b and 820 at 3° from the normal to the ab plane, with a harmonic mean of 210. Their density-of-states mass, that of one band with both spins which would hold as many carriers as all their valleys do, is 16.9 mₑ. At the edge's own wavevector, the next band of its spin lies 0.03 eV higher. Among the states within 0.1 eV of the edge, that vertical distance falls to zero. The other spin's edge lies about 0.29 eV higher.", "Holes, whose edge lies at the zone-boundary point k = (0.5, 0, −0.5): 170 mₑ along a, 210 along b and 1500 normal to the ab plane, with a harmonic mean of 270. Their density-of-states mass, that of one band with both spins which would hold as many carriers as all their valleys do, is 20.1 mₑ. At the edge's own wavevector, the next band of its spin lies 0.02 eV lower. Among the states within 0.1 eV of the edge, that vertical distance falls to zero. The other spin's edge lies about 1.33 eV lower.", "HSE06 puts the valence top near k = (0.33, 0, 0), so the holes' masses may differ from these.", "A check of the slopes at some points suggests that the interpolation makes the electrons about 10% too heavy.", "A check of the slopes at some points suggests that the interpolation makes the holes about 8% too heavy.", "The remaining notes are on the crystal's structure and ground state.", "The magnetic order is undecided, since the lowest states are too close to rank with confidence."]}, "run_times": {"this_property": ["r²SCAN+rVV10 single point with band energies, 5 runs (46 atoms, 72 k-points, spin-polarised): from 51 s (bands at 2 k-points) to 4.6 min (bands at 320 k-points) on 16 vCPUs (AMD EPYC), summing to 12 min.", "BoltzTraP2, band interpolation and Boltzmann transport (46 atoms, 7 bands, 33 irreducible k-points): 3 s on 4 vCPUs (AMD EPYC).", "Together these used 3.3 vCPU-hours."]}}